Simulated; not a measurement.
{"formula": "PdSnS3", "space_group": "C2/m", "property": "dielectric response", "method": {"name": "r²SCAN perturbation theory for the field, and r²SCAN+rVV10 finite displacements for the vibrations, at 0 K", "program": "dft", "known_error": "In our tests against measurements, in r²SCAN, electronic permittivities over 5, in transition metals' compounds, were typically 16% too high (12 crystals), and static ones under 20 in those compounds were 13% off (10, mostly measured at room temperature)."}, "notes": ["In our tests on crystals that have gaps under 1.5 eV and no Pb or Bi, the electronic permittivity was up to 40% off.", "The indices and the reflectance, at normal incidence, hold well below the gap and above the vibrations, and the polarisability is by Clausius and Mossotti's relation. A single permittivity is a mean over directions, and the single index and the reflectance follow from the mean electronic permittivity. The principal indices are listed lowest first, and the birefringence is their spread.", "Tensors have x along a and y in the plane of a and b, and a Born tensor is that of the atom at its site's listed position, with a row for each direction of the field. An element's sites are numbered in the structure's order.", "The listed frequencies are harmonic, at Γ and transverse, with each degenerate set given once. Stability away from Γ wasn't calculated.", "The values leave out spin–orbit coupling.", "The remaining notes are on the crystal's structure and ground state.", "The gap in r²SCAN+rVV10 is typically 20 to 30% too narrow, by our tests."], "structure": {"cell": {"a": 14.735, "b": 3.595, "c": 9.247, "beta": 107.76}, "sites": [["Pd", "4i", 0.1193, 0, 0.4732], ["Sn", "4i", 0.4127, 0, 0.1864], ["S", "4i", 0.1324, 0, 0.9915], ["S", "4i", 0.3184, 0, 0.3606], ["S", "4i", 0.4154, 0, 0.6992]], "relaxed_in": "r²SCAN+rVV10", "starting_structure": "a guess, made by putting other elements into another crystal's structure, and relaxing or resizing it with learned potentials"}, "values": {"static_permittivity": 8.96, "electronic_permittivity": 7.45, "ionic_permittivity": 1.52, "refractive_index": 2.73, "principal_refractive_indices": [2.408, 2.653, 3.083], "birefringence": 0.675, "reflectance_below_the_gap": 0.215, "electronic_polarisability_Å3_per_formula_unit": 19.0, "static_permittivity_tensor": [[6.85, 0, 0.05], [0, 12.0, 0], [0.05, 0, 8.08]], "electronic_permittivity_tensor": [[5.8, 0, 0.02], [0, 9.51, 0], [0.02, 0, 7.04]], "born_charges_e": [{"site": "Pd", "mean": 0.75, "tensor": [[-0.1, 0, -0.02], [0, 2.39, 0], [0.1, 0, -0.06]]}, {"site": "Sn", "mean": 2.87, "tensor": [[2.32, 0, 0.03], [0, 3.3, 0], [0.11, 0, 3.01]]}, {"site": "S1", "mean": -1.68, "tensor": [[-0.76, 0, -0.08], [0, -2.75, 0], [-0.18, 0, -1.52]]}, {"site": "S2", "mean": -0.96, "tensor": [[-0.5, 0, 0.27], [0, -1.55, 0], [0.36, 0, -0.84]]}, {"site": "S3", "mean": -0.98, "tensor": [[-0.96, 0, -0.19], [0, -1.39, 0], [-0.39, 0, -0.59]]}], "infrared_active_frequencies_cm-1": [68, 96, 105, 122, 266, 272, 286, 307, 337, 341, 362, 380], "permittivity_that_each_adds": [0.1, 0.08, 0.15, 0.18, 0.0, 0.01, 0.03, 0.52, 0.01, 0.19, 0.18, 0.06], "other_optical_frequencies_cm-1": [38, 46, 48, 57, 58, 113, 136, 268, 273, 291, 309, 342, 348, 354, 387], "highest_polar_longitudinal_frequency_cm-1": 386}, "ground_state": {"method": "r²SCAN+rVV10", "program": "dft", "energy_above_hull_meV_per_atom": 88, "magnetic_order": "none"}, "notes_on_the_results": {"notes": ["Of the 1.52 that the ions add to the mean permittivity, 0.52 comes from the vibration at 307 cm⁻¹ (kinetic energy 67% S and 30% Pd), 0.19 from that at 341 cm⁻¹ (81% S and 16% Sn) and 0.18 from that at 362 cm⁻¹ (74% S and 25% Sn). The lowest vibration that adds 0.1 or more is at 105 cm⁻¹ (36% Sn, 33% S and 31% Pd), and adds 0.15. The polar vibrations' mean frequency, weighted by what each adds and taken over inverse squares, is 153 cm⁻¹.", "The lowest optical vibration's kinetic energy is 68% Sn and 29% S, and the highest one's 78% S and 21% Sn.", "The structure's symmetry forbids piezoelectricity."]}, "run_times": {"this_property": ["r²SCAN+rVV10 finite-difference Γ-point phonons with their ground state (10 atoms, 60 k-points): 27 s on 16 vCPUs (AMD EPYC).", "r²SCAN DFPT permittivity and Born charges with their ground state (10 atoms, 60 k-points, further k-points of its own for the field's response): 31 s on 16 vCPUs (Intel Xeon).", "Together these used 15 vCPU-minutes."]}}